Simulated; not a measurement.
{"formula": "Ca3PtGa3", "space_group": "C2/m", "property": "plasma frequency and Fermi velocity", "method": {"name": "r²SCAN", "program": "The DFT code and BoltzTraP2 26.3.1", "known_error": "In our tests on 28 metals, its plasma frequencies missed the measured ones by 13% in the median and were mostly too high, most of all in the magnets Fe and FeSn, at 1.7 and 2.6 times the measured."}, "notes": ["BoltzTraP2 interpolated the bands from 4591 irreducible k-points. The sums over the Fermi surface are at 300 K, without spin–orbit coupling. The plasma frequency is Drude's, unscreened. All electrons are taken to have one mean free path λ, which isn't calculated. Correlations that make electrons heavier are left out."], "structure": {"cell": {"a": 10.92, "b": 4.355, "c": 14.763, "beta": 109.1}, "sites": [["Ca", "4i", 0.0203, 0, 0.384], ["Ca", "4i", 0.1096, 0, 0.9239], ["Ca", "4i", 0.2451, 0, 0.2333], ["Pt", "4i", 0.2635, 0, 0.6127], ["Ga", "4i", 0.3366, 0, 0.4602], ["Ga", "4i", 0.4001, 0, 0.9231], ["Ga", "4i", 0.4582, 0, 0.7665]], "relaxed_in": "r²SCAN", "starting_structure": "a calculated one from the Alexandria database"}, "values": {"plasma_frequency_eV": 3.28, "rms_fermi_velocity_1e5_m_per_s": 3.94, "resistivity_times_mean_free_path_1e-16_ohm_m2": 19.7, "lowest_plasma_frequency_eV": 2.0, "highest_plasma_frequency_eV": 4.6, "resistivity_times_mean_free_path_along_best_axis_1e-16_ohm_m2": 10.8, "resistivity_times_mean_free_path_along_worst_axis_1e-16_ohm_m2": 41.9}, "ground_state": {"method": "r²SCAN", "program": "dft", "energy_above_hull_meV_per_atom": 34, "magnetic_order": "none"}, "notes_on_the_results": {"notes": ["The plasma frequency is 4.60 eV along b, 2.68 at 4° from the normal to the ab plane and 2.00 at 4° from a, with a root mean square of 3.28. On their own k-mesh, these sums have 0.63 states per eV and atom at the Fermi level.", "The resistivity times λ is 10.8 × 10⁻¹⁶ Ω m² along b, 27.5 at 5° from the normal to the ab plane and 41.9 at 5° from a, with a harmonic mean of 19.7."]}, "run_times": {"this_property": ["r²SCAN single point with band energies, 11 runs (14 atoms, 144 k-points): from 22 s (bands at 82 k-points) to 1.8 min (bands at 1,530 k-points) on 16 vCPUs (AMD EPYC), summing to 11 min.", "BoltzTraP2, band interpolation and Boltzmann transport, 4 runs (14 atoms, 9 bands): from 4 s (82 irreducible k-points) to 18 s (1,504 irreducible k-points) on 4 vCPUs (AMD EPYC), summing to 31 s.", "BoltzTraP2, band interpolation and Boltzmann transport (14 atoms, 9 bands, 4,591 irreducible k-points): 49 s on 32 vCPUs (AMD EPYC).", "Together these used 3.5 vCPU-hours."]}}